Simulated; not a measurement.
{"formula": "Na2CaCoCl6", "space_group": "R3", "property": "refractive index and optical absorption", "method": {"name": "r²SCAN+U by independent particles, moved to HSE06's gap, without excitons, local fields, phonons or spin–orbit coupling", "program": "dft", "known_error": "We have no test on magnets, and in our tests on 54 other crystals with direct gaps over 1.2 eV, it missed the refractive index measured below the gap by 3% on average."}, "notes": ["In a magnet one shift for all transitions is crude, and those within an ion's own shell, which colour many such crystals, are missing.", "The onsets share the error of HSE06's gap. In our tests on 44 magnetic insulators of 3d metals, HSE06 missed the measured gap, mostly an edge of absorption, by 0.7 eV on average, and was usually too wide.", "Coordinates of k are in the reciprocal axes of the conventional cell.", "The remaining notes are on the crystal's structure and ground state.", "In our tests on five chlorides and bromides, the gap in r²SCAN with a U was up to 1.5 eV too narrow.", "r²SCAN+U can choose the wrong magnetic order, or give one to a crystal that really has none."], "caution": "The crystal's structure or ground state is in some doubt; see the notes after the results.", "structure": {"cell": {"a": 6.794, "c": 17.875}, "sites": [["Na", "3a", 0, 0, 0], ["Na", "3a", 0, 0, 0.4976], ["Ca", "3a", 0, 0, 0.2025], ["Co", "3a", 0, 0, 0.7004], ["Cl", "9b", 0.0076, 0.3808, 0.4394], ["Cl", "9b", 0.056, 0.6922, 0.2807]], "relaxed_in": "r²SCAN+U (U = 2.3 eV on Co)", "starting_structure": "a calculated one from the Alexandria database"}, "values": {"refractive_index_at_long_wavelengths": 1.68, "electronic_permittivity": 2.82, "refractive_index_at_589_nm": 1.7, "birefringence_at_long_wavelengths": 0.001, "birefringence_at_589_nm": 0.001, "abbe_number": 41, "onset_of_direct_absorption_at_1_per_μm_eV": 4.69, "onset_above_band_gap_eV": 0.08, "onset_of_direct_absorption_at_10_per_μm_eV": 5.66, "direct_absorption_at_589_nm_per_μm": 0, "efficiency_of_an_ideal_solar_cell_0.5_μm_thick_by_direct_absorption_percent": 0.0}, "ground_state": {"method": "r²SCAN+U", "program": "dft", "energy_above_hull_meV_per_atom": 34, "magnetic_order": "ferromagnetic", "kind_of_order_is_decided_in_this_method": false}, "notes_on_the_results": {"notes": ["Every transition is moved up by 1.05 eV, which makes the least direct gap 4.68 eV, as in HSE06. The band gap in HSE06 is 4.61 eV, and without phonons nothing is absorbed between the two.", "The transition across r²SCAN+U's least direct gap, at a point near k = (0, 0.5, 0.17), is forbidden or nearly so: its Kane energy 2|p|²/m is under 0.01 eV. No transition at that point up to 3.0 eV higher has a mean Kane energy of 1 eV.", "The polarisations' onsets lie close together: their spread, from where one reaches 1 per μm to where all do, is 0.02 eV.", "Up to 12 eV, the mean ε₂, smoothed by 0.1 eV, has peaks of 0.71 at 5.8 eV, 2.8 at 8.4 eV and 4.3 at 9.6 eV.", "The remaining notes are on the crystal's structure and ground state.", "The magnetic order is undecided, since the lowest states are too close to rank with confidence."]}, "run_times": {"this_property": ["HSE06 single point with band energies (10 atoms, 3×3×3 k-mesh, bands at 5 k-points, spin-polarised): 21 s on 16 vCPUs (AMD EPYC).", "r²SCAN+U single point with independent-particle optics (10 atoms, 196 k-points, 100 bands, k·p interpolation between the k-points, spin-polarised): 40 s on 16 vCPUs (Intel Xeon).", "r²SCAN+U single point with independent-particle optics (10 atoms, 196 k-points, 1 k-point for the optics, 33 empty bands, spin-polarised): 20 s on 16 vCPUs (AMD EPYC).", "Together these used 22 vCPU-minutes."]}}